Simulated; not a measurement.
{"formula": "Pa2CmO6", "space_group": "P-3m1", "property": "relaxed structure and formation energy", "method": {"name": "r²SCAN", "program": "dft", "known_error": "On compounds of Pa to Cm in our tests, with or without rVV10, it missed over 50 measured formation enthalpies by 0.07 to 0.08 eV per atom and 147 volumes by 2.2% on average."}, "notes": ["DFT took every step of the relaxation. No distortion of lower symmetry was looked for, except any that an order of spins or orbitals brings, so the crystal may be unstable against one.", "The values with spin–orbit coupling rest on a further run, with no atom moved and the spins started along c. All the others leave it out. With Pa to Cm we haven't tested the coupling's effect on the formation energy against measurement, and it can differ much between functionals and between programs.", "The hull is built from a list of measured and predicted phases of these elements, in the same method. Most of those were relaxed by a learned potential and then loosely by DFT, which in a few left the potential's cell as it was.", "In our tests the cohesive energies of Th to Cm missed by up to 1 eV per atom.", "The density takes Cm's mass number as 247.", "The states at the Fermi level are averaged over about 0.1 eV.", "A label such as O1 counts that element's sites, in the structure's order.", "Our list of phases has no other structure of this formula, so none was compared.", "Nearly all the compounds of Cm from which the hull is built are copies of like elements' compounds, so a missing competing phase is likelier than usual.", "Few compounds of Pa have been made, so a missing competing phase is likelier than usual.", "A partly filled 5f shell has several states in r²SCAN, and a calculation can end in one that is up to 0.1 eV per atom above the lowest, with another gap and another ranking of the magnetic orders.", "The moments on protactinium are the spins alone, without the orbital moment, which opposes the spin and is usually as large or larger. The real moments on protactinium, and their order, may be quite different, or they may vanish.", "r²SCAN can give a metal moments that are too large, or that the real one lacks, and can choose the wrong order."], "caution": "Some of these results are doubtful; see the notes after them.", "values": {"formation_energy_eV_per_atom": -3.868, "energy_above_hull_meV_per_atom": 6, "cohesive_energy_eV_per_atom": 7.6, "band_gap_eV": 0.0, "states_at_fermi_level_per_eV_per_atom": 0.32, "unenhanced_sommerfeld_coefficient_mJ_per_K2_per_mol_of_atoms": 0.75, "density_g_per_cm3": 10.85, "volume_Å3_per_atom": 13.69, "magnetic_order": "ferrimagnetic", "kind_of_order_is_decided_in_this_method": true, "net_moment_μB_per_formula_unit": 1.0, "formation_energy_with_spin_orbit_eV_per_atom": -3.877, "band_gap_with_spin_orbit_eV": 0.0, "states_at_fermi_level_with_spin_orbit_per_eV_per_atom": 0.48, "dimensions_of_bonding": 3, "is_polar": false, "nearest_neighbours_Å": {"Pa–O": 2.18, "Cm–O": 2.43}, "neighbours": {"Pa": "8 O at 2.18 to 2.39 Å [PaO₈ cube]", "Cm": "8 O (6 at 2.43 and 2 at 2.50 Å) [CmO₈ cube]", "O1": "3 Pa at 2.33 Å and 1 Cm at 2.50 Å", "O2": "1 Pa at 2.18 Å and 3 Cm at 2.43 Å", "O3": "4 Pa (1 at 2.35 and 3 at 2.39 Å)"}, "shortest_distances_of_other_pairs_Å": {"Pa–Cm": 3.84, "Pa–Pa": 3.88, "Cm–Cm": 3.89}, "lowest_mixture_of_other_formulas": [{"formula": "Pa4CmO10", "space_group": "I4/m", "share_of_atoms": 0.556, "formation_energy_eV_per_atom": -3.867, "structure_is_by_analogy": true}, {"formula": "PaCmO4", "space_group": "R-3m", "share_of_atoms": 0.444, "formation_energy_eV_per_atom": -3.881, "structure_is_by_analogy": true}], "energy_above_that_mixture_meV_per_atom": 6}, "structure": {"cell": {"a": 3.89, "c": 9.399}, "sites": [["Pa", "2d", "1/3", "2/3", 0.3317], ["Cm", "1a", 0, 0, 0], ["O", "2c", 0, 0, 0.2664], ["O", "2d", "1/3", "2/3", 0.0996], ["O", "2d", "1/3", "2/3", 0.5816]], "relaxed_in": "r²SCAN", "before_relaxation": {"source": "a guess, made by putting other elements into another crystal's structure, with its cell estimated from like compounds, by learned potentials and a fit to DFT's volumes", "space_group": "P-3m1", "cell": {"a": 3.881, "c": 9.364}, "sites": [["Pa", "2d", "1/3", "2/3", 0.3308], ["Cm", "1a", 0, 0, 0], ["O", "2c", 0, 0, 0.264], ["O", "2d", "1/3", "2/3", 0.0982], ["O", "2d", "1/3", "2/3", 0.5822]]}}, "notes_on_the_results": {"notes": ["Through its 8 O, Pa shares edges with 9 Pa and 3 Cm. Through its 8 O, Cm shares edges with 6 Pa and 6 Cm.", "The formation energy is relative to tetragonal Pa, antiferromagnetic distorted double hcp Cm and O₂ molecules.", "The relaxed crystal is itself among the listed phases, one built by analogy with a form of SmPa₂O₆.", "Protactinium and curium have no stable isotopes, so this crystal is radioactive.", "The starting structure's symmetry leaves electrons in a partly filled degenerate level, so strains that split it were tried too, and led to this state.", "A distortion to a lower symmetry strains the crystal by up to 0.5% and shifts atoms by up to 0.01 Å, which is averaged out in the structure that is given.", "r²SCAN puts the filled 5f levels of protactinium too high and the empty ones too low, which can close a gap, and then makes its magnetic order unreliable. Such salts are usually insulators, so the real crystal may well have a gap."]}, "run_times": {"relaxation_and_ground_state": ["r²SCAN single point, 7 runs (9 atoms, spin-polarised): from 28 s to 63 s (both of those: 144 k-points, light settings) on 4 vCPUs (Intel Xeon), summing to 5.1 min.", "r²SCAN single point, 17 runs (spin-polarised): from 17 s (9 atoms, 270 k-points, light settings) to 5.1 min (18 atoms, 486 k-points) on 16 vCPUs, summing to 29 min.", "r²SCAN relaxation, 8 runs (spin-polarised): from 33 s (9 atoms, 400 k-points, 6 steps) to 15 min (18 atoms, 192 k-points, 11 steps) on 16 vCPUs, summing to 48 min.", "r²SCAN single point with band energies, 2 runs (18 atoms, 486 k-points, spin-polarised): 5.3 min (bands at 257 k-points) and 5.5 min (bands at 20 k-points) on 16 vCPUs (Intel Xeon).", "r²SCAN single point with density of states (18 atoms, 72 k-points, 576-point k-mesh for the density of states, spin-polarised): 2.6 min on 16 vCPUs (Intel Xeon).", "r²SCAN+SOC single point with density of states (18 atoms, 72 k-points, 576-point k-mesh for the density of states): 22 min on 16 vCPUs (Intel Xeon).", "Together these used 30 vCPU-hours."]}}